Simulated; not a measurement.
{"formula": "MgBeSi2As4", "space_group": "I-4", "property": "phonon spectrum", "method": {"name": "harmonic phonons by finite displacements in r²SCAN", "program": "Our DFT code for the forces and phonopy 4.13 for the interpolation, with our own scripts for the force constants and sums", "known_error": "In our tests of r²SCAN on insulators without moments, the highest optical frequency at Γ, without any longitudinal shift, was typically 1.3% from the measured one (91 crystals) and the entropy at 298 K 1.2% (62), with nine in ten within about 6 and 4%, but one soft polar mode was 30% too low."}, "notes": ["The force constants are from frozen waves at 4 distinct wavevectors, on a superlattice that is at least 11 Å across.", "The LO–TO splitting is from Born charges and ε∞ found by perturbation theory in our DFT code with r²SCAN.", "The optical frequencies at Γ are without the shift of the longitudinal modes.", "The sums over the modes are given whether or not the crystal survives to each temperature, and leave out anharmonicity and thermal expansion.", "An instability between the calculated wavevectors could be missed, as could a weak one to a uniform strain.", "The Debye temperature is that of a Debye spectrum with the same mean frequency, and can lie far from the usual one, which rests on the sound waves.", "The dispersion's lines are in the reciprocal axes of the conventional cell, and run from Γ up to the wave that doubles the primitive cell. A point with * is interpolated, which is least sure for the lowest branches, and can make a real mode imaginary. At ζ = 0 the longitudinal modes have their shift for that direction.", "Wavevectors q are in the reciprocal axes of the conventional cell.", "The remaining notes are on the crystal's structure and ground state.", "The gap in r²SCAN is typically 20 to 30% too narrow, by our tests."], "values": {"has_imaginary_modes": false, "highest_frequency_cm-1": 482, "optical_frequencies_at_gamma_cm-1": [100, 100, 136, 149, 149, 160, 187, 202, 222, 321, 321, 330, 345, 367, 367, 391, 391, 399, 437, 437, 476], "highest_longitudinal_frequency_at_gamma_cm-1": 482, "frequencies_at_zone_boundary_cm-1": {"q = (1/2, 1/2, 0)": [74, 81, 81, 83, 90, 101, 136, 138, 180, 187, 212, 221, 324, 324, 332, 364, 376, 384, 391, 402, 406, 436, 451, 465], "q = (1/2, 0, 1/2)": [78, 88, 100, 116, 124, 126, 142, 150, 158, 168, 181, 211, 317, 327, 328, 346, 369, 379, 391, 397, 401, 436, 445, 455], "q = (0, 0, 1)": [79, 79, 98, 98, 105, 112, 112, 126, 152, 155, 211, 230, 322, 322, 332, 346, 365, 365, 392, 392, 413, 470, 470, 480]}, "dispersion_cm-1": {"(ζ, 0, 0)": {"ζ = 0": [0, 0, 0, 100, 100, 136, 149, 149, 160, 187, 202, 222, 321, 324, 330, 345, 367, 370, 391, 397, 399, 437, 459, 476], "ζ = 1/4*": [50, 54, 75, 102, 110, 129, 139, 149, 162, 183, 196, 217, 319, 326, 329, 343, 369, 373, 393, 395, 398, 438, 456, 458], "ζ = 1/2*": [81, 92, 96, 104, 129, 137, 141, 143, 155, 171, 183, 208, 317, 327, 329, 347, 369, 380, 391, 396, 401, 436, 442, 456], "ζ = 3/4*": [84, 90, 103, 105, 109, 122, 123, 130, 158, 163, 199, 217, 321, 326, 329, 345, 367, 373, 394, 398, 406, 454, 459, 466], "ζ = 1": [79, 79, 98, 98, 105, 112, 112, 126, 152, 155, 211, 230, 322, 322, 332, 346, 365, 365, 392, 392, 413, 470, 470, 480]}, "(ζ, ζ, 0)": {"ζ = 0": [0, 0, 0, 100, 100, 136, 149, 149, 160, 187, 202, 222, 321, 324, 330, 345, 367, 370, 391, 397, 399, 437, 459, 476], "ζ = 1/8*": [30, 38, 59, 99, 106, 134, 140, 147, 161, 187, 200, 220, 321, 323, 330, 344, 369, 371, 393, 396, 399, 438, 456, 467], "ζ = 1/4*": [56, 76, 95, 98, 110, 119, 132, 141, 155, 190, 202, 216, 323, 324, 329, 349, 372, 375, 393, 398, 400, 441, 450, 454], "ζ = 3/8*": [75, 87, 89, 90, 102, 107, 117, 150, 163, 192, 209, 218, 324, 324, 329, 359, 374, 381, 393, 400, 404, 440, 448, 458], "ζ = 1/2": [74, 81, 81, 83, 90, 101, 136, 138, 180, 187, 212, 221, 324, 324, 332, 364, 376, 384, 391, 402, 406, 436, 451, 465]}, "(0, 0, ζ)": {"ζ = 0": [0, 0, 0, 100, 100, 136, 149, 149, 160, 187, 202, 222, 321, 321, 337, 346, 367, 367, 391, 391, 412, 437, 437, 482], "ζ = 1/4*": [25, 25, 42, 100, 100, 131, 144, 144, 154, 191, 205, 220, 321, 321, 337, 346, 366, 366, 393, 393, 412, 441, 441, 481], "ζ = 1/2*": [49, 49, 82, 101, 101, 120, 132, 132, 142, 195, 205, 221, 321, 321, 335, 346, 365, 365, 395, 395, 413, 453, 453, 481], "ζ = 3/4*": [69, 69, 99, 99, 107, 119, 119, 123, 131, 180, 209, 227, 322, 322, 333, 346, 365, 365, 393, 393, 413, 465, 465, 480], "ζ = 1": [79, 79, 98, 98, 105, 112, 112, 126, 152, 155, 211, 230, 322, 322, 332, 346, 365, 365, 392, 392, 413, 470, 470, 480]}}, "density_of_states": {"bin_width_cm-1": 25, "percent_of_modes": [0, 1, 3, 10, 12, 9, 4, 7, 6, 0, 0, 0, 6, 10, 7, 11, 5, 6, 6, 0]}, "mean_frequency_cm-1": 259, "mean_frequency_by_element_cm-1": {"Mg": 276, "Be": 422, "Si": 338, "As": 174}, "debye_temperature_of_the_mean_frequency_K": 497, "widest_gap_cm-1": 87, "branch_groups": [{"branches": 12, "range_cm-1": [0, 230], "kinetic_energy_percent": {"As": 84}}, {"branches": 3, "range_cm-1": [317, 337], "kinetic_energy_percent": {"Mg": 74, "As": 24}}, {"branches": 3, "range_cm-1": [344, 384], "kinetic_energy_percent": {"Si": 76, "As": 20}}, {"branches": 3, "range_cm-1": [391, 413], "kinetic_energy_percent": {"Si": 77, "As": 16}}, {"branches": 3, "range_cm-1": [436, 482], "kinetic_energy_percent": {"Be": 84}}], "zero_point_energy_meV_per_atom": 48.2, "vibrational_free_energy_meV_per_atom": {"50 K": 48, "100 K": 45, "200 K": 32, "298 K": 10, "600 K": -97, "1000 K": -297}, "vibrational_entropy_J_per_K_mol_atoms": {"50 K": 2.2, "100 K": 7.4, "200 K": 17.6, "298 K": 25.5, "600 K": 41.6, "1000 K": 54.0}, "isochoric_heat_capacity_J_per_K_mol_atoms": {"50 K": 4.8, "100 K": 10.8, "200 K": 18.3, "298 K": 21.4, "600 K": 24.0, "1000 K": 24.6}, "isochoric_specific_heat_at_298_K_J_per_g_K": 0.44, "mean_on_site_force_constant_N_per_m": {"Mg": 122, "Be": 98, "Si": 208, "As": 175}, "rms_displacement_along_one_axis_at_298_K_Å": {"Mg": 0.103, "Be": 0.102, "Si": 0.084, "As": 0.085}, "rms_displacement_along_one_axis_at_0_K_Å": {"Mg": 0.057, "Be": 0.071, "Si": 0.048, "As": 0.041}, "rms_displacement_by_axis_at_298_K_Å": {"Mg": {"c": 0.107, "perpendicular to c": 0.102}, "Be": {"c": 0.102, "perpendicular to c": 0.102}, "Si": {"c": 0.081, "perpendicular to c": 0.085}, "As": {"c": 0.085, "perpendicular to c": 0.085}}}, "structure": {"cell": {"a": 5.576, "c": 10.884}, "sites": [["Mg", "2a", 0, 0, 0], ["Be", "2c", 0, 0.5, 0.25], ["Si", "2b", 0, 0, 0.5], ["Si", "2d", 0, 0.5, 0.75], ["As", "8g", 0.2299, 0.2408, 0.3665]], "relaxed_in": "r²SCAN", "starting_structure": "a calculated one from the Open Quantum Materials Database"}, "ground_state": {"method": "r²SCAN", "program": "our DFT code", "energy_above_hull_meV_per_atom": 47, "magnetic_order": "none"}, "repeats": [{"of": "harmonic phonons", "report": ["VASP repeated the harmonic phonons with r²SCAN, on our DFT code's structure, at all its wavevectors. The Born charges and ε∞ are our DFT code's.", "Stability of the harmonic phonons in r²SCAN: no mode is imaginary at the wavevectors that were calculated, and the interpolation finds none between them, though it can miss a weak instability to a uniform strain.", "At Γ the optical modes are at 100 (×2), 136, 149 (×2), 160, 187, 202, 222, 320 (×2), 330, 345, 368 (×2), 391 (×2), 399, 439 (×2) and 477 cm⁻¹. That is without the field of a longitudinal wave, with which the highest is 482 cm⁻¹. No mode elsewhere is higher.", "On the zone's boundary, where a wave doubles the cell, the lowest mode at each point is 74 cm⁻¹ at q = (1/2, 1/2, 0), 78 cm⁻¹ at q = (1/2, 0, 1/2) and 80 cm⁻¹ at q = (0, 0, 1). The softest has 75% of its kinetic energy on As and 17% on Mg, and moves the atoms mostly perpendicular to c. Mg moves furthest. Here q is in the reciprocal axes of the conventional cell.", "Branches, with each element's share of their kinetic energy: 12 from 0 to 230 cm⁻¹ (84% As); 3 from 317 to 337 cm⁻¹ (74% Mg, 24% As); 3 from 344 to 384 cm⁻¹ (76% Si, 20% As); 3 from 391 to 413 cm⁻¹ (77% Si, 16% As); 3 from 437 to 482 cm⁻¹ (84% Be). The widest gap between them spans 87 cm⁻¹. The lowest gap runs from 230 to 317 cm⁻¹, and the frequency of its upper edge is 1.38 times that of its lower edge.", "The mean frequency is 259 cm⁻¹. By element it is 276 for Mg, 424 for Be, 338 for Si and 175 for As. At 298 K the root-mean-square displacement along one axis, averaged over all directions, is 0.103 Å for Mg, 0.102 Å for Be, 0.084 Å for Si and 0.085 Å for As.", "The zero-point energy is 48.2 meV per atom, and the vibrational free energy, with it, is 10 meV per atom at 298 K, −97 at 600 K and −297 at 1000 K. At 298 K the entropy is 25.5 and the heat capacity at constant volume 21.4 J/(K·mol of atoms), which is 86% of 3R. These leave out anharmonicity and thermal expansion.", "For this check both codes moved the atoms by about 0.025 Å, and not the first run's 0.003, so our test by energy that the electrons kept their state is looser. VASP's energy at rest isn't tested, since the codes' energies can't be compared.", "VASP repeated the forces on our DFT code's structure."], "run_times": {"this_calculation": ["Our DFT code, r²SCAN single point, 14 runs (8 atoms, 128 k-points): 19 to 30 s each on 4 vCPUs (AMD EPYC), summing to 5.3 min.", "Our DFT code, r²SCAN single point, 44 runs (16 atoms, 64 k-points): 10 to 25 s each on 16 vCPUs (AMD EPYC), summing to 11 min.", "phonopy, phonon spectrum and thermal properties from given force constants (8 atoms): 3 s on 4 vCPUs (Intel Xeon)."]}}], "notes_on_the_results": {"notes": ["The zone's boundary is listed only where a wave doubles the cell. The softest mode there has 74% of its kinetic energy on As and 17% on Mg, and moves the atoms mostly perpendicular to c. Mg moves furthest."]}, "run_times": {"this_property": ["Our DFT code, r²SCAN single point, 15 runs (8 atoms, 128 k-points): 17 to 29 s each on 4 vCPUs (AMD EPYC), summing to 6.2 min.", "Our DFT code, r²SCAN single point, 44 runs (16 atoms, 64 k-points): 12 to 19 s each on 16 vCPUs (AMD EPYC), summing to 11 min.", "Our DFT code, r²SCAN DFPT permittivity and Born charges with their ground state (8 atoms, 128 k-points, further k-points of its own for the field's response): 26 s on 16 vCPUs (AMD EPYC).", "phonopy, phonon spectrum and thermal properties from given force constants (8 atoms): 3 s on 4 vCPUs (Intel Xeon).", "phonopy, phonon density of states from given force constants (8 atoms): 2 s on 4 vCPUs (Intel Xeon).", "phonopy, phonon dispersion from given force constants (8 atoms): 2 s on 4 vCPUs (Intel Xeon).", "Together these used 3.6 vCPU-hours."]}}